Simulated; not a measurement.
{"formula": "K6AgBr5", "space_group": "C2/m", "property": "band gap", "method": {"name": "HSE06, without phonons or spin–orbit coupling, but for the values that name the coupling", "program": "dft", "known_error": "In our tests on 80 compounds of Cu or Ag, HSE06 missed the measured gap by 0.35 eV on average, and was usually too narrow."}, "notes": ["Coordinates of k are in the reciprocal axes of the conventional cell."], "structure": {"cell": {"a": 8.071, "b": 13.977, "c": 8.068, "beta": 109.48}, "sites": [["K", "4i", 0.2561, 0, 0.7464], ["K", "8j", 0.245, 0.3296, 0.7463], ["Ag", "2a", 0, 0, 0], ["Br", "2d", 0, 0.5, 0.5], ["Br", "4g", 0, 0.3332, 0], ["Br", "4h", 0, 0.1647, 0.5]], "relaxed_in": "r²SCAN+rVV10", "starting_structure": "a calculated one from the Alexandria database"}, "values": {"band_gap_eV": 3.32, "gap_type": "indirect", "valence_top_at": "zone-boundary point k = (0, 1, 0.5)", "conduction_bottom_at": "zone-boundary point k = (0, 0, 0.5)", "least_direct_gap_eV": 3.38, "least_direct_gap_at": "zone-boundary point k = (0, 0, 0.5)", "band_gap_with_spin_orbit_eV": 3.31}, "ground_state": {"method": "r²SCAN+rVV10", "program": "dft", "energy_above_hull_meV_per_atom": 59, "band_gap_eV": 3.06, "magnetic_order": "none"}, "notes_on_the_results": {"notes": ["The gap with spin–orbit coupling is HSE06's, less the 0.01 eV that the coupling takes from the gap in r²SCAN on this structure."]}, "run_times": {"this_property": ["HSE06 single point with band energies (12 atoms, 18 k-points, bands at 6 k-points): 26 s on 16 vCPUs (Intel Xeon).", "r²SCAN single point, 2 runs (12 atoms): 13 s (3×3×3 k-mesh) and 24 s (96 k-points) on 4 vCPUs (Intel Xeon).", "r²SCAN single point with band energies, 2 runs (12 atoms, 3×3×3 k-mesh): 12 s (bands at 76 k-points) and 29 s (bands at 71 k-points) on 16 vCPUs (Intel Xeon).", "r²SCAN+SOC single point with band energies (12 atoms, 3×3×3 k-mesh, with a search for the band edges over many further k-points): 18 s on 16 vCPUs (Intel Xeon).", "Together these used 25 vCPU-minutes.", "Of these, the runs added for a study of the band edges with spin–orbit coupling (methods run: r²SCAN, r²SCAN+SOC) used 18 vCPU-minutes.", "A calculation may also rest on runs that weren't added for it."]}}